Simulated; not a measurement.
{"formula": "Zr3SnO8", "space_group": "P-43m", "property": "Mössbauer parameters", "of": {"nucleus": "119Sn"}, "method": {"name": "r²SCAN", "program": "dft", "known_error": "In our tests its isomer shifts missed 27 measured ones by 0.12 mm/s on average, and its splittings were typically a quarter off, and too large for tin(II)."}, "notes": ["The parameters are for atoms at rest. Velocities are for the γ ray of 23.87 keV.", "The isomer shift is against CaSnO₃ or SnO₂, from the density at the nucleus by a straight line that is fitted to the measured shifts of 27 sites. How well it ranks similar crystals hasn't been tested.", "The values leave out spin–orbit coupling.", "The remaining notes are on the crystal's structure and ground state.", "The gap in r²SCAN is typically 20 to 30% too narrow, by our tests."], "values": {"sites": {"Sn": {"isomer_shift_mm_per_s": 0.32, "quadrupole_splitting_mm_per_s": 0}}}, "structure": {"cell": {"a": 5.128}, "sites": [["Zr", "3c", 0, 0.5, 0.5], ["Sn", "1a", 0, 0, 0], ["O", "4e", 0.2219, 0.2219, 0.2219], ["O", "4e", 0.711, 0.711, 0.711]], "relaxed_in": "r²SCAN", "starting_structure": "a calculated one from the Alexandria database"}, "ground_state": {"method": "r²SCAN", "program": "dft", "energy_above_hull_meV_per_atom": 48, "magnetic_order": "none"}, "notes_on_the_results": {"notes": ["By Löwdin's projections, Sn's valence shell holds 0.83 s and 1.49 p electrons. These counts move charge from anions to cations, so they compare only between sites with like neighbours, and to about 0.03 electron. In a few test crystals an s electron was worth about +3.6 mm/s of shift, and a p electron −0.4."]}, "run_times": {"this_property": ["r²SCAN single point with electric field gradients (12 atoms, 250 k-points): 5 s on 4 vCPUs (AMD EPYC).", "r²SCAN single point (12 atoms, 250 k-points): 9 s on 4 vCPUs (AMD EPYC).", "Together these used 56 vCPU-seconds."]}}